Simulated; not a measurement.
{"step": "CH3N(CH)CHCN(CH3)CH3* + O* → CH3N(CH)CHCN(CH2)CH3* + OH*", "face": "Co(0001)", "about": "Part of a network of reactions for the thermal atomic layer deposition of Co on itself. The slab was cut from the crystal at rev-vdW-DF2's lattice (a = 2.478, c = 4.003 Å), and is 6.0 Å thick, with its lowest 50% of atoms held. It's a magnet in rev-vdW-DF2, with up to 1.7 μB on an atom, and the learned potentials that proposed its structures take no spin. In rev-vdW-DF2's tests of this slab with Cl, CO and an adatom, a finer k-mesh than the energies' moved an energy of adsorption by up to 0.02 eV (1.2%), a wider cell (where the site was the same) by 0.01 eV (0.7%), and more held layers by 0.02 eV (0.9%), where the percentages are of those energies' mean size. r²SCAN+rVV10 makes the clean slab a stronger magnet than rev-vdW-DF2 does (1.80 μB an atom against 1.67), and can stand apart on it: counted from CH₄ and H₂, it puts a C atom 0.67 eV higher, against at most 0.13 on the pure metals without spin.", "method": "Plane-wave PAW DFT in our DFT code. rev-vdW-DF2 made the structures and vibrations, from starts that learned potentials proposed, and r²SCAN+rVV10, optB88-vdW and RPBE are single points on those structures. optB88-vdW is close kin to rev-vdW-DF2, so their agreement shows little, and RPBE has no dispersion, so it binds large fragments too weakly. A star marks what is adsorbed. Each fragment is alone in its cell on a clean face, where a film that grows is crowded and rough. Energies are electronic, with no zero-point energy unless they say so. The slab is Co64, with its lowest 32 atoms held, in a cell of 0.85 nm² by 22.5 Å, with a dipole correction. Its k-mesh is 2×2 shifted for structures and 3×3 shifted for energies, which are extrapolated from a Gaussian smearing of 0.2 eV. Each energy had a search for lower electronic states. rev-vdW-DF2's also tested for a magnet, and the other methods have spin only where it found one. Wavenumbers are with the slab held still, so by the reduced mass the stretch of a bond to one of its atoms is too low, by up to about half where that atom is much the lighter. Reactants and products are each at their lowest found, and apart, from runs that aren't among those timed here. Atoms count as bonded within 1.22 times the sum of their covalent radii plus 0.1 Å, and hollows of different stacking aren't told apart.", "search": "The learned potential PET-MAD began 18 scans and 40 guesses with the bonds half made, and refined the lowest, which it also tried at 24 other places. Another learned potential climbed from 32 copies of the lowest tops. DFT tried 3 of the lowest paths, and a lower one may exist. Moves between sites and conformers are taken to be faster than the step. One calculator jumped between all these structures, which is the likely cause of any warning on its trajectory's energy.", "known_errors": ["Against 15 barriers of small molecules on Ru, Rh, Ir and NiAl, derived from measurements (three are those of functionals that match molecular beams, one of them RPBE), the mean absolute error was 0.41 eV (46% of the mean size) in rev-vdW-DF2, 0.50 (55%) in r²SCAN+rVV10, 0.35 (39%) in optB88-vdW and 0.16 (18%) in RPBE. On average rev-vdW-DF2 put the 7 from the gas 0.56 eV (77%) too low, the 5 splittings on the surface 0.29 eV (31%) too low and the 3 recombinations 0.28 eV (22%) too high. In rev-vdW-DF2, 29 differences between them of over 0.2 eV (0.87 on average) were 58% off, and 86% had the right sign. So rev-vdW-DF2 missed our pass mark (0.2 eV and 25%, with differences under 50% off and 85% right in sign). RPBE met it. Trends between faces are barely tested. No measured case had a halogen, a precursor or a large ligand, or was on Mo or a silicide.", "A random 162 steps were searched again on PET-MAD alone, about three times as hard and from another seed. In rev-vdW-DF2 its top was over 0.1 eV lower (about 14% of a typical barrier) in 24, and that much higher in 11. Only 10 of the lower ones were converged saddles that lead to the products, and those were at most 0.5 eV lower.", "As a test of the program alone, VASP made r²SCAN+rVV10 single points on the same structures for 1099 steps of smaller fragments without spin. Its barriers differed from our DFT code's by a mean 0.004 eV (0.6% of their mean size), and by at most 0.03."], "outcome": "The top is a saddle that was converged on DFT's forces, with a negative curvature along its mode. DFT relaxations from its two sides gave the structures before and after it. Those could stop at 0.05 eV/Å, so either may be a shelf and no true minimum.", "top_above_the_reactants_eV": {"rev-vdW-DF2": 1.3, "r²SCAN+rVV10": 1.19, "optB88-vdW": 1.38, "RPBE": 1.43, "range": "0.24 eV, 18% of their mean size (0.19 eV without RPBE)"}, "reaction_energy_eV": {"rev-vdW-DF2": 0.2, "r²SCAN+rVV10": 0.03, "optB88-vdW": 0.32, "RPBE": 0.4, "range": "0.37 eV, 156% of their mean size (0.29 eV without RPBE)", "signs": "too near zero to tell"}, "rates": {"about": "By transition-state theory, at kT/h over the highest in free energy of the top and the two sides, with no tunnelling, diffusion or count of equivalent paths. Where two fragments meet, a constant is per site, and is to be multiplied by both coverages. The adsorbate's atoms vibrate harmonically on a rigid slab, with imaginary modes and those under 50 cm⁻¹ raised to that, which understates the entropy of what is loosely bound.", "°C": [200, 300, 400], "forward": {"rev-vdW-DF2_zero_point_change_to_the_top_eV": -0.16, "rev-vdW-DF2_prefactor_over_the_top_at_300_°C_per_s": "4.9e+12", "log10_rate_constant_per_s": {"rev-vdW-DF2": [0.5, 2.6, 4.2], "r²SCAN+rVV10": [1.6, 3.6, 5.0], "optB88-vdW": [-0.4, 1.9, 3.6], "RPBE": [-0.9, 1.5, 3.2], "range": [2.5, 2.1, 1.8], "range_without_RPBE": [2.0, 1.7, 1.4]}}, "backward": {"rev-vdW-DF2_zero_point_change_to_the_top_eV": -0.08, "rev-vdW-DF2_prefactor_over_the_top_at_300_°C_per_s": "3.0e+12", "log10_rate_constant_per_s": {"rev-vdW-DF2": [1.5, 3.4, 4.8], "r²SCAN+rVV10": [0.9, 2.9, 4.3], "optB88-vdW": [2.0, 3.8, 5.1], "RPBE": [2.3, 4.1, 5.3], "range": [1.4, 1.2, 1.0], "range_without_RPBE": [1.1, 0.9, 0.8]}}}, "in_rev-vdW-DF2": {"apart": {"CH3N(CH)CHCN(CH3)CH3*": "C to 3 Co (×2); N to 1 Co (×2); C to 1 Co", "O*": "O to 3 Co", "CH3N(CH)CHCN(CH2)CH3*": "C to 3 Co (×3); N to 1 Co (×2); C to 1 Co", "OH*": "O to 3 Co"}, "along_the_path": {"before": {"eV_against_the_top_on_the_structures_mesh": -1.25, "parting_C12–H14_Å": 1.09, "forming_H14–O20_Å": 2.14, "bonded": "C to 3 Co (×2); N to 1 Co (×2); C to 1 Co; O to 3 Co"}, "top": {"eV_against_the_top_on_the_structures_mesh": 0.0, "parting_C12–H14_Å": 1.45, "forming_H14–O20_Å": 1.21, "bonded": "C to 3 Co (×2); N to 1 Co (×2); C to 1 Co (×2); H to 1 Co; O to 3 Co"}, "after": {"eV_against_the_top_on_the_structures_mesh": -0.87, "parting_C12–H14_Å": 4.18, "forming_H14–O20_Å": 0.97, "bonded": "C to 3 Co (×3); N to 1 Co (×2); C to 1 Co; O to 3 Co"}}, "at_the_top": {"bonds_to_the_slab_Å": {"C1–Co(s)": [1.89, 2.06, 2.1], "N3–Co(s)": [2.03], "C8–Co(s)": [2.03], "C10–Co(s)": [1.92, 2.14, 2.3], "N11–Co(s)": [2.04], "C12–Co(s)": [2.3], "H14–Co(s)": [1.81], "O20–Co(s)": [1.89, 1.9, 2.19]}, "own_bonds_Å": {"C1–N3": 1.42, "N3–C4": 1.47, "N3–C8": 1.46, "C8–C10": 1.43, "C10–N11": 1.44, "N11–C12": 1.48, "N11–C16": 1.47, "H14–O20": 1.21}, "bader_charge_e": -1.71, "bader_charges_e": {"C1": -0.06, "N3": -1.01, "C4": 0.3, "C8": 0.16, "C10": 0.01, "N11": -1.0, "C12": 0.02, "C16": 0.3, "O20": -1.04}, "work_function_eV": {"clean": 5.21, "with_it": 3.65}, "d_band_centre_of_the_bonded_atoms_when_clean_eV": -1.39, "moment_of_the_cell_μB": {"clean": 106.89, "with_it": 104.42}, "largest_move_of_a_slab_atom_Å": 0.13, "wavenumbers_cm-1": "1321i 125 128 134 169 185 213 250 259 275 295 313 329 333 358 372 415 453 495 508 556 569 597 631 656 771 811 871 968 1001 1028 1062 1078 1093 1121 1129 1154 1188 1207 1235 1255 1331 1377 1385 1404 1421 1428 1434 1435 1562 2752 2802 2898 2916 2957 2984 2988 3002 3023 3033", "structure_Å": "C1 0.00 0.00 1.43; H2 0.84 -0.44 2.02; N3 -1.25 -0.35 1.99; C4 -1.31 -1.31 3.11; H5 -0.54 -2.08 2.96; H6 -1.15 -0.78 4.06; H7 -2.30 -1.79 3.10; C8 -2.29 0.67 1.98; H9 -2.14 1.43 2.76; C10 -3.58 0.24 1.54; N11 -4.79 0.84 2.01; C12 -5.89 -0.11 2.27; H13 -6.81 0.47 2.43; H14 -6.00 -1.47 1.78; H15 -5.68 -0.64 3.23; C16 -4.69 1.90 3.03; H17 -5.68 2.37 3.13; H18 -3.97 2.67 2.71; H19 -4.38 1.47 4.00; O20 -6.15 -2.60 1.37; Co(s) -1.20 -0.95 0.05; Co(s) 0.05 1.31 0.06; Co(s) 1.23 -0.90 -0.02; Co(s) -2.45 1.29 0.06; Co(s) -4.94 1.31 0.03; Co(s) -3.67 -0.92 0.01; Co(s) -6.21 -0.82 0.11; Co(s) -7.45 -3.06 0.07; Co(s) -4.88 -3.06 0.06"}}, "doubts": ["Some of these results are doubtful; see the notes after them."], "notes_on_the_results": {"doubts": ["CH3N(CH)CHCN(CH2)CH3* changes the cell's moment by -3.3 μB in rev-vdW-DF2, but by -1.0 in r²SCAN+rVV10, so their magnetic states may differ.", "The top changes the cell's moment by -2.5 μB in rev-vdW-DF2, but by -0.2 in r²SCAN+rVV10, so their magnetic states may differ."]}, "run_times": ["a search for a fragment's poses with the learned potential PET-MAD (83 atoms): 832 s on 16 vCPUs (Intel Xeon).", "a search for a step's saddles with the learned potential PET-MAD (84 atoms): 1,903 s on 16 vCPUs (AMD EPYC).", "rev-vdW-DF2 search for a saddle and its ends in our DFT code, with the learned potential PET-MAD choosing the steps, 2 runs (84 atoms): 1,329 to 1,420 s each on 16 vCPUs (Intel Xeon).", "rev-vdW-DF2 relaxation of a slab in our DFT code (64 atoms): 82 s on 16 vCPUs (Intel Xeon).", "rev-vdW-DF2 single point on a slab in our DFT code, with a search for lower electronic states, 3 runs (64 to 84 atoms): 138 to 508 s each on 16 vCPUs (Intel Xeon).", "r²SCAN+rVV10 single point on a slab in our DFT code, with a search for lower electronic states, 2 runs (64 to 84 atoms): 241 to 463 s each on 16 vCPUs (AMD EPYC, Intel Xeon).", "optB88-vdW single point on a slab in our DFT code, with a search for lower electronic states, 2 runs (64 to 84 atoms): 193 to 277 s each on 16 vCPUs (AMD EPYC, Intel Xeon).", "RPBE single point on a slab in our DFT code, with a search for lower electronic states, 2 runs (64 to 84 atoms): 124 to 366 s each on 16 vCPUs (AMD EPYC, Intel Xeon).", "searches for saddles and their ends with a learned potential, and not DFT (84 atoms): 20 s on one shared H100.", "rev-vdW-DF2 force constants of an adsorbate by finite differences in our DFT code, 4 runs (84 atoms): 643 to 960 s each on 16 vCPUs (AMD EPYC, Intel Xeon)."]}